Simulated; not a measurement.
{"formula": "Sc13Mg3", "space_group": "Amm2", "property": "relaxed structure and formation energy", "method": {"name": "r²SCAN", "program": "dft", "known_error": "On alloys and other crystals with few anions or none in our tests, it missed measured formation enthalpies by 0.05 eV per atom and volumes by 1.5% on average. Its competing phases and elements may have used any of our builds. Put on one zero, their energies agreed within 0.13 meV per atom in nine of ten, but about one magnetic run in fifty ended in another state."}, "notes": ["A learned potential took the relaxation's first steps, and DFT finished it. No distortion of lower symmetry was looked for, except any that an order of spins or orbitals brings, so the crystal may be unstable against one.", "The hull is built from a list of measured and predicted phases of these elements, in the same method. Most of those were relaxed by a learned potential and then loosely by DFT, which in a few left the potential's cell as it was.", "In our tests the cohesive energies of 22 transition metals missed by 0.4 eV per atom on average, and a compound carries its elements' errors in proportion.", "The states at the Fermi level are averaged over about 0.1 eV.", "A label such as Sc1 counts that element's sites, in the structure's order.", "The formation energy is relative to hcp Sc (ferromagnetic in r²SCAN, unlike the real metal; the moments lower that metal by about 40 meV per Sc atom) and hcp Mg.", "Our list of phases has no other structure of this formula, so none was compared.", "r²SCAN can give a metal moments that are too large, or that the real one lacks, and can choose the wrong order."], "values": {"formation_energy_eV_per_atom": 0.024, "energy_above_hull_meV_per_atom": 40, "cohesive_energy_eV_per_atom": 3.57, "band_gap_eV": 0.0, "states_at_fermi_level_per_eV_per_atom": 1.0, "unenhanced_sommerfeld_coefficient_mJ_per_K2_per_mol_of_atoms": 2.35, "density_g_per_cm3": 2.78, "volume_Å3_per_atom": 24.55, "magnetic_order": "ferromagnetic", "kind_of_order_is_decided_in_this_method": true, "net_moment_μB_per_formula_unit": 7.47, "dimensions_of_bonding": 3, "is_polar": true, "nearest_neighbours_Å": {"Mg–Mg": 3.16, "Sc–Sc": 3.21}, "neighbours": {"Sc1": "8 Sc (2 at 3.23, 4 at 3.29 and 2 at 3.33 Å) and 4 Mg (2 at 3.23 and 2 at 3.26 Å) [anticuboctahedron]", "Sc2, Sc3, Sc5 and Sc7": "10 Sc at 3.21 to 3.33 Å and 2 Mg at 3.23 to 3.33 Å [anticuboctahedron]", "Sc4": "11 Sc at 3.21 to 3.32 Å and 1 Mg at 3.29 Å [anticuboctahedron]", "Sc6": "9 Sc at 3.21 to 3.31 Å and 3 Mg (1 at 3.24 and 2 at 3.30 Å) [anticuboctahedron]", "Mg1": "2 Mg at 3.16 Å and 10 Sc at 3.24 to 3.29 Å [anticuboctahedron]", "Mg2": "3 Mg (1 at 3.16, 1 at 3.21 and 1 at 3.32 Å) and 9 Sc at 3.23 to 3.33 Å [anticuboctahedron]"}, "lowest_mixture_of_other_formulas": [{"formula": "Sc", "share_of_atoms": 0.562}, {"formula": "Sc4Mg3", "space_group": "I4/mmm", "share_of_atoms": 0.438, "formation_energy_eV_per_atom": -0.036, "structure_is_from": "Alexandria"}], "energy_above_that_mixture_meV_per_atom": 40}, "structure": {"cell": {"a": 6.528, "b": 10.638, "c": 11.311}, "sites": [["Sc", "2a", 0, 0, 0], ["Sc", "2a", 0, 0, 0.5002], ["Sc", "2b", 0.5, 0, 0.4994], ["Sc", "4c", 0.2457, 0, 0.7523], ["Sc", "4d", 0, 0.2548, 0.8287], ["Sc", "4e", 0.5, 0.2476, 0.8379], ["Sc", "8f", 0.2502, 0.2468, 0.5828], ["Mg", "2b", 0.5, 0, 0.0039], ["Mg", "4c", 0.2544, 0, 0.2451]], "relaxed_in": "r²SCAN", "before_relaxation": {"source": "a calculated one from the Alexandria database", "space_group": "Amm2", "cell": {"a": 6.526, "b": 10.512, "c": 11.286}, "sites": [["Sc", "2a", 0, 0, 0], ["Sc", "2a", 0, 0, 0.4985], ["Sc", "2b", 0.5, 0, 0.5011], ["Sc", "4c", 0.2452, 0, 0.7517], ["Sc", "4d", 0, 0.2484, 0.831], ["Sc", "4e", 0.5, 0.2491, 0.8351], ["Sc", "8f", 0.2501, 0.2415, 0.5829], ["Mg", "2b", 0.5, 0, 0.0036], ["Mg", "4c", 0.2542, 0, 0.2469]]}}, "notes_on_the_results": {"notes": ["The relaxed crystal is itself among the listed phases, one from Alexandria."]}, "run_times": {"relaxation_and_ground_state": ["The learned potential PET-MAD, first guess at the structure, which DFT may not use (16 atoms): 13 s on 4 vCPUs (AMD EPYC).", "r²SCAN single point, 2 runs (16 atoms): 25 s (96 k-points, light settings) and 57 s (24 k-points, spin-polarised) on 4 vCPUs (AMD EPYC).", "r²SCAN single point, 14 runs (16 atoms): from 22 s (96 k-points, spin-polarised, light settings) to 86 s (250 k-points, spin-polarised) on 16 vCPUs (AMD EPYC), summing to 9.3 min.", "r²SCAN relaxation, 2 runs (16 atoms, 96 k-points): 23 s (5 steps) and 93 s (spin-polarised, 6 steps) on 16 vCPUs (AMD EPYC).", "r²SCAN single point with band energies (16 atoms, 250 k-points, bands at 123 k-points, spin-polarised): 1.9 min on 16 vCPUs (AMD EPYC).", "Together these used 3.6 vCPU-hours."]}}